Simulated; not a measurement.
{"formula": "FrGdO2", "space_group": "P6_3/mmc", "property": "band gap and magnetic moments under pressure", "method": {"name": "r²SCAN, from cells of slightly less and more volume with the shape and atoms relaxed, at 0 K", "program": "dft", "known_error": "In our tests of r²SCAN on nine mostly stiff crystals without moments, the gap's dE/d ln V was on average 1.0 eV from the measured one and its dE/dP 7 meV per GPa, though a soft crystal's error per GPa can be many times that, and those tests say nothing of a magnet's slopes."}, "notes": ["The slopes leave out spin–orbit coupling, which can change them.", "The remaining notes are on the crystal's structure and ground state.", "Nearly all the compounds of Fr from which the hull is built are copies of like elements' compounds, so a missing competing phase is likelier than usual.", "The gap in r²SCAN is typically 20 to 30% too narrow, by our tests.", "r²SCAN can choose the wrong magnetic order, or give one to a crystal that really has none."], "structure": {"cell": {"a": 3.627, "c": 13.942}, "sites": [["Fr", "2c", "1/3", "2/3", 0.25], ["Gd", "2a", 0, 0, 0], ["O", "4f", "1/3", "2/3", 0.5808]], "relaxed_in": "r²SCAN", "starting_structure": "a guess, made by putting other elements into another crystal's structure, with its cell estimated from like compounds, by learned potentials and a fit to DFT's volumes"}, "values": {"gap_slope_with_pressure_meV_per_GPa": 12.8, "gap_slope_with_log_volume_eV": -1.02, "least_direct_gap_slope_with_log_volume_eV": -1.02, "log_moment_slope_with_log_volume": 0.02, "hydrostatic_bulk_modulus_GPa": 80.0}, "ground_state": {"method": "r²SCAN", "program": "dft", "energy_above_hull_meV_per_atom": 6, "band_gap_eV": 3.12, "band_gap_with_spin_orbit_eV": 3.08, "magnetic_order": "antiferromagnetic"}, "notes_on_the_results": {"notes": ["With 2% less and more volume (steps of 0.02 in ln V), and the shape and atoms relaxed, in the same magnetic order, the pressure changes by +1.68 and −1.52 GPa, which is a bulk modulus of 80.0 GPa. Each 1% of volume changes a by 0.28% and c by 0.45%.", "The r²SCAN gap changes by +17 meV when squeezed and by −24 meV when stretched, so dE/d ln V is −1.02 eV and dE/dP is 12.8 meV per GPa.", "The gap stays direct, so the least direct gap has nearly the same slope.", "The integral of the spin density's size, which is 1.77 μB per atom, changes by −0.03% when squeezed and by +0.03% when stretched, so d ln m/d ln V is 0.02."]}, "run_times": {"this_property": ["r²SCAN relaxation in a fixed cell, 6 runs (16 atoms, 150 k-points, spin-polarised): from 41 s to 4.4 min (both of those: 4 steps) on 16 vCPUs, summing to 9.7 min.", "r²SCAN single point with band energies, 3 runs (16 atoms, 150 k-points, spin-polarised): from 14 s (bands at 22 k-points) to 63 s (bands at 44 k-points) on 16 vCPUs, summing to 92 s.", "Together these used 3.0 vCPU-hours."]}}